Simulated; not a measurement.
{"formula": "TaPt8Al2", "space_group": "C2/m", "property": "electric field gradients and quadrupole couplings", "method": {"name": "r²SCAN", "program": "dft", "known_error": "These runs use's own PAW data, which differ from the ground state's."}, "notes": ["The gradients are for atoms at rest. Vzz is the tensor's principal value of largest size. A coupling is the size of eQVzz/h, for the isotope's tabulated quadrupole moment Q (Stone, IAEA, INDC(NDS)-0833, 2021). A site's number counts its element's sites in the structure's order.", "Spin–orbit coupling is left out, which can move the gradients at and beside Ta and Pt. In our tests it moved some heavy elements' by next to nothing, and Bi's in Bi₂Se₃ by over half."], "caution": "Some of these results are doubtful; see the notes after them.", "structure": {"cell": {"a": 13.966, "b": 4.011, "c": 6.324, "beta": 109.93}, "sites": [["Ta", "2a", 0, 0, 0], ["Pt", "4i", 0.1091, 0, 0.4584], ["Pt", "4i", 0.1796, 0, 0.9313], ["Pt", "4i", 0.3544, 0, 0.8017], ["Pt", "4i", 0.4583, 0, 0.2736], ["Al", "4i", 0.2832, 0, 0.3508]], "relaxed_in": "r²SCAN", "starting_structure": "a calculated one from the Alexandria database"}, "values": {"sites": {"Ta": {"Vzz_1e21_V_per_m2": -9.62, "asymmetry": 0.52, "isotope": "181Ta", "quadrupole_coupling_size_MHz": 737, "highest_NQR_line_MHz": 153}, "Pt1": {"Vzz_1e21_V_per_m2": 12.2, "asymmetry": 0.6, "Vzz_axis": "at 54° to its shortest bond (to Al)"}, "Pt2": {"Vzz_1e21_V_per_m2": 4.61, "asymmetry": 1.0}, "Pt3": {"Vzz_1e21_V_per_m2": -16.5, "asymmetry": 0.99}, "Pt4": {"Vzz_1e21_V_per_m2": -4.68, "asymmetry": 0.34, "Vzz_axis": "at 43° to its shortest bond (to Al)"}, "Al": {"Vzz_1e21_V_per_m2": 1.17, "asymmetry": 1.0, "isotope": "27Al", "quadrupole_coupling_size_MHz": 4.14, "highest_NQR_line_MHz": 1.1}}}, "ground_state": {"method": "r²SCAN", "program": "dft", "energy_above_hull_meV_per_atom": 73, "magnetic_order": "none"}, "notes_on_the_results": {"notes": ["By Löwdin's projections in the DFT code, Pt1's d orbitals hold 9.05 electrons, and dxy + dx²−y² − (dxz + dyz)/2 − dz² is −0.02, with z along the axis of Vzz; Pt3's d orbitals hold 9.01 electrons, and dxy + dx²−y² − (dxz + dyz)/2 − dz² is −0.04, with z along the axis of Vzz; Pt4's d orbitals hold 8.97 electrons, and dxy + dx²−y² − (dxz + dyz)/2 − dz² is −0.04, with z along the axis of Vzz. These counts move charge from anions to cations, so they compare only between sites with like neighbours, and to about 0.03 electron. A positive imbalance makes Vzz more positive, but uneven p orbitals, which aren't counted, often outweigh it.", "The gradient at Pt1, Pt2, Pt3 and Pt4 is what is left of large parts that cancel.", "At Ta and Al, a coarser mesh of k-points may change the gradient by up to a quarter, or by 0.04 × 10²¹ V/m² where it is small.", "We haven't compared a gradient at Pt1, Pt2, Pt3 and Pt4 with measurement, so the known error doesn't cover it.", "Where the asymmetry is near 1, Vzz's sign and axis say little."]}, "run_times": {"this_property": ["r²SCAN single point with electric field gradients (11 atoms, 1,250 k-points): 52 s on 16 vCPUs (Intel Xeon).", "r²SCAN single point with electric field gradients on a coarser k-mesh as a check (11 atoms, 560 k-points): 37 s on 4 vCPUs (Intel Xeon).", "r²SCAN single point (11 atoms, 560 k-points): 32 s on 16 vCPUs (Intel Xeon).", "Together these used 25 vCPU-minutes."]}}